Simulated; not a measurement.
{"formula": "BaPtCu", "space_group": "P-6m2", "property": "electric field gradients and quadrupole couplings", "method": {"name": "r²SCAN", "program": "dft", "known_error": "These runs use's own PAW data, which differ from the ground state's."}, "notes": ["The gradients are for atoms at rest. Vzz is the tensor's principal value of largest size. A coupling is the size of eQVzz/h, for the isotope's tabulated quadrupole moment Q (Stone, IAEA, INDC(NDS)-0833, 2021).", "Spin–orbit coupling is left out, which can move the gradients at and beside Pt. In our tests it moved some heavy elements' by next to nothing, and Bi's in Bi₂Se₃ by over half.", "We haven't compared a gradient at Pt with measurement, so the known error doesn't cover it."], "caution": "Some of these results are doubtful; see the notes after them.", "values": {"sites": {"Ba": {"Vzz_1e21_V_per_m2": -11.4, "asymmetry": 0.0, "isotope": "137Ba", "quadrupole_coupling_size_MHz": 65.2, "highest_NQR_line_MHz": 32.6}, "Pt": {"Vzz_1e21_V_per_m2": 21.7, "asymmetry": 0.0, "Vzz_axis": "along c"}, "Cu": {"Vzz_1e21_V_per_m2": 6.35, "asymmetry": 0.0, "isotope": "63Cu", "quadrupole_coupling_size_MHz": 33.8, "highest_NQR_line_MHz": 16.9}}}, "structure": {"cell": {"a": 4.355, "c": 4.509}, "sites": [["Ba", "1a", 0, 0, 0], ["Pt", "1d", "1/3", "2/3", 0.5], ["Cu", "1f", "2/3", "1/3", 0.5]], "relaxed_in": "r²SCAN", "starting_structure": "a calculated one from the Alexandria database"}, "ground_state": {"method": "r²SCAN", "program": "dft", "energy_above_hull_meV_per_atom": 82, "magnetic_order": "none"}, "notes_on_the_results": {"notes": ["By Löwdin's projections in the DFT code, Pt's d orbitals hold 9.25 electrons, and dxy + dx²−y² − (dxz + dyz)/2 − dz² is −0.05, with z along the axis of Vzz. These counts move charge from anions to cations, so they compare only between sites with like neighbours, and to about 0.03 electron. A positive imbalance makes Vzz more positive, but uneven p orbitals, which aren't counted, often outweigh it.", "The gradient at Pt is what is left of large parts that cancel.", "At Ba and Cu, a coarser mesh of k-points may change the gradient by up to a quarter, or by 0.04 × 10²¹ V/m² where it is small."]}, "run_times": {"this_property": ["r²SCAN single point with electric field gradients (3 atoms, 16,900 k-points): 3.0 min on 4 vCPUs (Intel Xeon).", "r²SCAN single point with electric field gradients on a coarser k-mesh as a check (3 atoms, 6,498 k-points): 36 s on 4 vCPUs (Intel Xeon).", "r²SCAN single point (3 atoms, 15×15×15 k-mesh): 30 s on 4 vCPUs (Intel Xeon).", "Together these used 16 vCPU-minutes."]}}